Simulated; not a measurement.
{"formula": "CuZrTiS4", "space_group": "Imma", "property": "orbital make-up of the electronic states", "method": {"name": "r²SCAN, with Löwdin's projections of the states", "program": "our DFT code", "known_error": "In our tests on 61 crystals, our DFT code and VASP agreed within 0.05 eV on a centre and 1 point on a share nine times in ten, but another choice of orbitals often changes a share by 10 to 60% of itself, and typically moves a centre by 0.1 eV, or by 0.3 for an early metal's d and 0.7 for a metal's p."}, "notes": ["Our DFT code projects the states on free atoms' orbitals, made orthogonal by Löwdin's method, and our own script averages over energy, so counts and shares are approximate.", "A shell's centre is the mean energy of the middle 80% of its filled states, over all its element's atoms, and its marks are the means around their 10% and 90% points. Its count includes its share of the bonds, so a formally empty shell has one too.", "Energies are from the Fermi level, and states are counted down to −12 eV, or −17 for Zr 4d, Ti 3d and S 3p. A shell may have gaps between its marks, so its centre is a mean and needn't be a level. Weight in a distant band can pull a mark far out, and the centre too.", "Densities of states are of both spins, and are converged to about 5%, except beside narrow peaks and in dips. Those at the Fermi level are averaged over about 0.1 eV, so beside a steep edge they take in its tail.", "The rest of the states lies in shells that aren't named, such as most elements' outer s, or in no orbital, as between the atoms. Most metals' empty p shells aren't projected on, so their neighbours' counts and shares take in part of that weight.", "The remaining notes are on the crystal's structure and ground state.", "Without a U, r²SCAN can turn an insulating sulfide or selenide with moments into a metal, as r²SCAN did GaV₄S₈ in our tests, though most such metals had no gap in HSE06 either."], "caution": "The crystal's structure or ground state is in some doubt; see the notes after the results.", "structure": {"cell": {"a": 7.142, "b": 7.317, "c": 10.186}, "sites": [["Cu", "4e", 0, 0.25, 0.631], ["Zr", "4a", 0, 0, 0], ["Ti", "4c", 0.25, 0.25, 0.25], ["S", "8h", 0, 0.014, 0.2517], ["S", "8i", 0.2495, 0.25, 0.4931]], "relaxed_in": "r²SCAN", "starting_structure": "a calculated one from the Materials Project"}, "values": {"filled_shells": {"Cu 3d": {"electrons_per_atom": 9.7, "centre_eV": -2.59, "lower_mark_eV": -4.6, "upper_mark_eV": -1.5}, "Zr 4d": {"electrons_per_atom": 2.7, "centre_eV": null, "lower_mark_eV": null, "upper_mark_eV": -1.2}, "Ti 3d": {"electrons_per_atom": 2.7, "centre_eV": -3.12, "lower_mark_eV": null, "upper_mark_eV": -0.2}, "S 3p": {"electrons_per_atom": 4.7, "centre_eV": -4.18, "lower_mark_eV": -5.9, "upper_mark_eV": -2.0}}, "states_at_the_fermi_level_per_eV_per_atom": 0.44, "mean_states_per_eV_per_atom_in_ranges_from_the_fermi_level": {"−1.5 to 0 eV": 0.24, "−0.3 to 0 eV": 0.34, "0 to 0.3 eV": 0.49, "0 to 1.5 eV": 0.59}, "shares_at_the_fermi_level_percent": {"Ti 3d": 57, "Zr 4d": 22, "S 3p": 12, "Cu 3d": 2, "the rest": 6}, "states_at_the_fermi_level_per_eV_per_atom_of_its_element": {"Cu 3d": 0.075, "Zr 4d": 0.68, "Ti 3d": 1.78, "S 3p": 0.094}}, "ground_state": {"method": "r²SCAN", "program": "our DFT code", "energy_above_hull_meV_per_atom": 5, "magnetic_order": "ferromagnetic", "kind_of_order_is_decided_in_this_method": false}, "notes_on_the_results": {"notes": ["Part of Zr 4d lies far down, among the s bands, which pull its lower mark down to −11.1 eV, and can pull its centre too, which comes out at −4.44 eV, so neither is given as a value.", "Part of Ti 3d lies far down, among the s bands, which pull its lower mark down to −7.7 eV, so that isn't given as a value.", "Within 1.5 eV of the Fermi level the density of states, per eV and atom and averaged over about 0.1 eV, is highest (0.95) at the upper end of that range. Within 1.5 eV of the Fermi level it is lowest (0.032) at −0.70 eV.", "The remaining notes are on the crystal's structure and ground state.", "The magnetic order is undecided, since the lowest states are too close to rank with confidence. DFT often gives a metal weak moments that the real one lacks, so this one's may not be real."]}, "run_times": {"this_property": ["Our DFT code, r²SCAN single point with density of states, 2 runs (14 atoms, 11×11×11 k-mesh for the density of states, spin-polarised): 70 s (6×6×6 k-mesh) and 2.2 min (9×9×9 k-mesh) on 16 vCPUs (AMD EPYC)."]}}